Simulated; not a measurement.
{"formula": "C10H16Li4N2O10", "space_group": "P-1", "property": "Seebeck coefficient against doping and temperature", "of": {"carriers": "holes"}, "method": {"name": "Boltzmann equation at a constant relaxation time, on HSE06's bands with spin–orbit coupling, as our own script fitted them to its levels and r²SCAN's", "program": "The DFT code and BoltzTraP2 26.3.1", "known_error": "In our only tests with gaps over 1 eV in r²SCAN, on three oxides and TiCoSb, whose gaps reach 2.2 eV, it fell short of all 14 measured coefficients, typically by a third. Our checks add no k-points between the lines that a note describes, so a value can occasionally be off by several times what they show, above all where many bands cross near an edge, as in a supercell."}, "notes": ["Each mass is that of one parabolic band with as many holes and the same conductivity or Seebeck coefficient.", "The values without an axis are for grains of all orientations side by side. In so low a symmetry the axes are the conductivity's principal ones, which are found anew at each doping and temperature.", "While one sign of carrier conducts, the coefficient depends on how the relaxation time changes with energy, and not on its length. The second set of values has scattering in proportion to the density of states, which in doped crystals missed measurements by more, nearly always falling short, and sometimes had the wrong sign.", "Doping only moves the Fermi level in the static crystal's bands, which is crude at 10²¹ per cm³. Phonon drag and polarons are left out, and whether the crystal can be so doped or so heated isn't calculated.", "The remaining notes are on the crystal's structure and ground state.", "The gap in r²SCAN+rVV10 is typically 20 to 30% too narrow, by our tests."], "caution": "Some of these results are doubtful; see the notes after them.", "structure": {"cell": {"a": 5.383, "b": 8.376, "c": 8.357, "alpha": 90.74, "beta": 92.82, "gamma": 111.86}, "sites": [["Li", "2i", 0.0876, 0.3043, 0.408], ["Li", "2i", 0.1112, 0.9143, 0.3583], ["C", "2i", 0.0388, 0.0968, 0.01], ["C", "2i", 0.0261, 0.4267, 0.736], ["C", "2i", 0.1561, 0.3676, 0.877], ["C", "2i", 0.3362, 0.0141, 0.7065], ["C", "2i", 0.379, 0.1716, 0.8142], ["O", "2i", 0.0522, 0.6709, 0.389], ["O", "2i", 0.0016, 0.5682, 0.7533], ["O", "2i", 0.1125, 0.9443, 0.6292], ["O", "2i", 0.4563, 0.3236, 0.4282], ["O", "2i", 0.4692, 0.0328, 0.3025], ["N", "2i", 0.1322, 0.1875, 0.8618], ["H", "2i", -0.0658, 0.6124, 0.014], ["H", "2i", 0.1346, 0.8744, 0.9577], ["H", "2i", 0.1932, 0.1468, 0.1088], ["H", "2i", 0.3661, 0.4571, 0.8886], ["H", "2i", 0.4866, 0.2817, 0.7425], ["H", "2i", 0.6164, 0.3759, 0.4978], ["H", "2i", 0.4847, 0.2243, 0.3794], ["H", "2i", 0.5146, 0.1733, 0.9178]], "relaxed_in": "r²SCAN+rVV10", "starting_structure": "a measured one from the Crystallography Open Database"}, "values": {"net_doping_per_cm3": [1e+18, 1e+19, 1e+20, 1e+21], "seebeck_coefficient_microvolt_per_K": {"300 K": [741, 542, 344, 141], "600 K": [784, 586, 387, 187], "900 K": [805, 606, 408, 207]}, "seebeck_coefficient_with_scattering_by_density_of_states_microvolt_per_K": {"300 K": [728, 530, 333, 149], "600 K": [815, 617, 419, 226], "900 K": [835, 637, 438, 238]}, "seebeck_coefficient_by_axis_microvolt_per_K": {"best conducting": {"300 K": [734, 535, 337, 135], "600 K": [770, 572, 373, 173], "900 K": [805, 607, 409, 219]}, "second": {"300 K": [748, 550, 351, 150], "600 K": [811, 613, 414, 215], "900 K": [813, 614, 414, 200]}, "third": {"300 K": [753, 554, 356, 149], "600 K": [769, 570, 371, 164], "900 K": [779, 580, 381, 175]}}, "conductivity_over_relaxation_time_1e18_per_ohm_m_s": {"300 K": [0.0019, 0.019, 0.18, 1.6], "600 K": [0.0012, 0.012, 0.12, 1.0], "900 K": [0.00092, 0.0092, 0.091, 0.85]}, "conductivity_over_relaxation_time_by_axis_1e18_per_ohm_m_s": {"best conducting": {"300 K": [0.0032, 0.032, 0.31, 2.6], "600 K": [0.0018, 0.018, 0.18, 1.6], "900 K": [0.0014, 0.014, 0.14, 1.3]}, "second": {"300 K": [0.0017, 0.017, 0.16, 1.4], "600 K": [0.0012, 0.012, 0.12, 1.1], "900 K": [0.001, 0.01, 0.1, 0.96]}, "third": {"300 K": [0.00075, 0.0075, 0.074, 0.67], "600 K": [0.00047, 0.0047, 0.046, 0.41], "900 K": [0.00033, 0.0033, 0.033, 0.29]}}, "fermi_level_below_the_valence_band_top_eV": {"300 K": [-0.18, -0.12, -0.06, 0.01], "600 K": [-0.4, -0.28, -0.16, -0.03], "900 K": [-0.63, -0.45, -0.27, -0.08]}, "conductivity_mass_in_electron_masses": {"300 K": [15, 15, 15, 18], "600 K": [24, 24, 24, 27], "900 K": [31, 31, 31, 33]}, "seebeck_mass_in_electron_masses": {"300 K": [6.8, 6.8, 6.7, 5.6], "600 K": [4.7, 4.7, 4.7, 4.3], "900 K": [3.7, 3.7, 3.7, 3.4]}, "highest_power_factor_over_relaxation_time_1e10_W_per_m_K2_s": {"300 K": 3.5, "600 K": 3.6, "900 K": 3.6}, "doping_at_that_power_factor_per_cm3": {"300 K": 5e+20, "600 K": 9e+20, "900 K": 1e+21}, "seebeck_coefficient_at_that_power_factor_microvolt_per_K": {"300 K": 196, "600 K": 197, "900 K": 207}, "gap_of_these_bands_eV": 6.09}, "ground_state": {"method": "r²SCAN+rVV10", "program": "dft", "energy_above_hull_meV_per_atom": 122, "magnetic_order": "none"}, "notes_on_the_results": {"notes": ["The holes are so heavy that they may hop rather than move in bands, which the calculation assumes.", "The bands are r²SCAN's, corrected by a fit to HSE06's own levels at 37 k-points. Near the edges the fit misses a point that is left out of it by about 1 meV, on average.", "The bands have a gap of 6.09 eV, against a gap of 4.87 eV in r²SCAN with spin–orbit coupling.", "Within 0.3 eV of their top, the valence bands have maxima at the zone-boundary point k = (0.5, 0, 0) (one valley). Here k is in the reciprocal axes of the conventional cell. Valleys with a barrier of under 15 meV between them count as one. Where two bands cross, the interpolation can make the crossing look like a valley.", "The sums count the calculated bands' states within 1.2 eV of the band edges, with BoltzTraP2's limit on the Fermi function's argument (fd._FD_XMAX) set to 60. For the second set, our script finds the mean squared velocity at each energy in bins of 0.005 meV, on up to eight randomly shifted k-meshes.", "BoltzTraP2 interpolated the bands from 345 k-points that symmetry leaves distinct, and misses further points near the edges by about 1 meV. The crystal's lattice planes lie up to 8.3 Å apart, so each k-point near a band edge was put on a line of 12 across the zone, at right angles to those planes. As a check, the sums were repeated with lines of half as many, and with a Fourier series that is smoother from one line to the next, each time with other random shifts. That changes the given tables of Seebeck coefficients and conductivities by 1% or less, with a coefficient's size taken as at least 86 μV/K and at most 500.", "The highest power factor is sought among the dopings of 10¹⁷ to 10²¹ per cm³ that give the coefficient the carriers' own sign, and leave the Fermi level within 0.5 eV of the gap. At 900 K it is still rising at one of those limits.", "The remaining notes are on the crystal's structure and ground state.", "The crystal's relaxation moved far from the starting structure.", "Its volume ends 8% smaller than in the measured structure from which it began."]}, "run_times": {"this_property": ["r²SCAN single point, 2 runs (42 atoms): 8 s (32 k-points) and 16 s (126 k-points) on 16 vCPUs (AMD EPYC).", "r²SCAN single point with band energies, 2 runs (42 atoms, 32 k-points): 10 s (bands at 59 k-points) and 17 s (bands at 132 k-points) on 16 vCPUs (AMD EPYC).", "r²SCAN+SOC single point with band energies, 4 runs (42 atoms, 32 k-points): from 19 s (bands at 7 k-points) to 55 s (bands at 64 k-points) on 16 vCPUs (AMD EPYC), summing to 2.2 min.", "Gaussian-process model of a hybrid's correction to the bands, 3 runs: 1 s each on 4 vCPUs (Intel Xeon), summing to 3 s.", "HSE06+SOC single point with band energies, 2 runs (42 atoms, 12 k-points, light settings): 2.3 min (bands at 12 k-points) and 2.9 min (bands at 18 k-points) on 16 vCPUs.", "r²SCAN+SOC single point with band energies, 3 runs (42 atoms, 32 k-points, bands at 91 k-points): 59 s to 2.1 min each on 16 vCPUs (Intel Xeon), summing to 4.2 min.", "BoltzTraP2, band interpolation and Boltzmann transport, 3 runs (42 atoms, 11 bands): from 16 s (174 irreducible k-points) to 23 s (345 irreducible k-points) on 4 vCPUs (AMD EPYC), summing to 58 s.", "BoltzTraP2, band interpolation and search for valleys (42 atoms, 11 bands, 78 irreducible k-points): 2 s on 4 vCPUs (AMD EPYC).", "Together these used 3.4 vCPU-hours."]}}